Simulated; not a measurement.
{"material": "Mo₈P₅ on Ge(001)", "family": "metallic compounds on silicon and germanium", "design": {"semiconductor": "Ge", "face": "(001)", "contact": "Mo8P5"}, "name": "Mo₈P₅ on Ge(001)", "semiconductor": "Ge", "semiconductor_face": "(001)", "contact": "Mo8P5", "contact_structure": "relaxed from COD 1527600", "contact_space_group": "Pm", "spin": "none, so any magnetic order is left out", "terminating_element": null, "segregated_element": null, "method": "Periodic cells of alternating semiconductor and contact, each with two interfaces and its own orientation of the contact, which takes the strain. The learned potential PET-MAD chose each cell's endings and arrangement. Our DFT code then relaxed all but the semiconductor's middle in r²SCAN (PAW, 480 eV). A barrier joins r²SCAN's Fermi level to the bulk's HSE06 band edges through the electrostatic potential in that middle, with spin–orbit coupling in the valence edge. It and the interface energy are means of the cell's two interfaces. The interface energy is against the bulk semiconductor and the strained contact, whose strain energy is the learned potential's, at the chemical potentials given, which are in the middle of any range that is left free, and against the pure element for any added atoms. That with no reservoir has each cell at the potentials that favour it least, of those that the two crystals allow. A relaxation has settled once its forces are under 0.12 eV/Å and the next step promises under 0.03 eV, or once they are under 0.35 eV/Å and two steps have gained under 0.03 eV.", "check_against_measurements": {"summary": "This method failed its comparison with measurements on such contacts. Against published barriers of 12 compound contacts on Si and Ge, half of them sputtered nitrides and most with one reading, it was 0.30 eV off (root mean square). The difference between two contacts was 0.36 eV off, which is worse than the 0.26 eV of predicting none, and had the right sign in only 7 of 18 pairs that differ by 0.2 eV or more. Three of the nitrides, including the worst miss, had an amorphous layer at the interface, which the calculation lacks, but it fails without them too. SiGe and interface energies are unchecked. So these values are this method's, and aren't known to be a real contact's.", "properties": {}}, "known_limit": "In the comparison with measurements, six of the seven contacts on Ge whose electron barriers were calculated under 0.35 eV measure 0.49 to 0.60 eV. So a low calculated electron barrier on Ge, or a high one for holes, is probably not a real contact's.", "notes": ["with one cell, the barrier is that of the arrangement found, and another search could give a different one", "every interface is clean and at 0 K; the search lets the outer 3 to 4 Å of each crystal mix, which for a reactive metal can take up most or all of the contact, as that may be only 11 Å thick", "the search is short and can miss the lowest arrangement, and the barriers have no image lowering or band bending", "the k-mesh is shifted to leave out the zone's centre, so states at a band's very edge aren't sampled; a negative barrier means that the Fermi level lies in the band, and its size is rough", "VASP supplied the band edges' small steps from the k-mesh to the true extrema, and the spin–orbit shift"], "caution": "Some of these results are doubtful; see the notes after them.", "electron_barrier_eV": 0.75, "hole_barrier_eV": -0.1, "hse06_band_gap_eV": 0.65, "interface_energy_J_per_m2": 1.16, "interface_energy_with_no_reservoir_J_per_m2": 1.41, "values_are": "means over the cells", "cells_without_a_result": 0, "barrier_standard_error_eV": 0.14, "barrier_standard_error_is": "from the 0.14 eV by which such a contact's cells usually scatter", "chemical_potentials_against_the_elements_eV": {"Ge": 0.0, "Mo": -0.42, "P": -0.67}, "cells": [{"contact_face": "(001)", "contact_strains_percent": [-0.9, -2.9], "area_angstrom2": 80.5, "formula": "Ge80Mo71P48", "electron_barrier_eV": 0.75, "hole_barrier_eV": -0.1, "interface_energy_J_per_m2": 1.16, "k_mesh": [4, 4, 1], "largest_force_eV_per_angstrom": 0.077, "relaxation_settled": true, "thickest_mixed_layer_angstrom": 0.0, "contact_atoms": 119, "contact_atoms_over_3.6_angstrom_from_the_semiconductors": 90, "structure_from_the_learned_potential": {"lattice_angstrom": [[4.013, 8.027, 0.0], [-8.027, 4.013, 0.0], [-3.545, -0.192, 44.258]], "species": ["Mo", "Mo", "Mo", "Mo", "P", "P", "P", "P", "Mo", "Mo", "Mo", "Mo", "Mo", "Mo", "Mo", "P", "P", "P", "P", "Ge", "Ge", "Ge", "Ge", "Ge", "Ge", "Ge", "Ge", "Ge", "Ge", "Ge", "Ge", "Ge", "Ge", "Ge", "Ge", "Ge", "Ge", "Ge", "Ge", "Ge", "Ge", "Ge", "Ge", "Ge", "Ge", "Ge", "Ge", "Ge", "Ge", "Ge", "Ge", "Ge", "Ge", "Ge", "Ge", "Ge", "Ge", "Ge", "Ge", "Ge", "Ge", "Ge", "Ge", "Ge", "Ge", "Ge", "Ge", "Ge", "Ge", "Ge", "Ge", "Ge", "Ge", "Ge", "Ge", "Ge", "Ge", "Ge", "Ge", "Ge", "Ge", "Ge", "Ge", "Ge", "Ge", "Ge", "Ge", "Ge", "Ge", "Ge", "Ge", "Ge", "Ge", "Ge", "Ge", "Ge", "Ge", "Ge", "Ge", "P", "P", "P", "P", "Mo", "Mo", "Mo", "Mo", "Mo", "Mo", "Mo", "Mo", "P", "P", "P", "P", "Mo", "Mo", "Mo", "Mo", "Mo", "Mo", "Mo", "Mo", "P", "P", "P", "P", "P", "P", "P", "P", "Mo", "Mo", "Mo", "Mo", "Mo", "Mo", "Mo", "Mo", "P", "P", "P", "P", "Mo", "Mo", "Mo", "Mo", "Mo", "Mo", "Mo", "Mo", "P", "P", "P", "P", "Mo", "Mo", "Mo", "Mo", "Mo", "Mo", "Mo", "Mo", "P", "P", "P", "P", "Mo", "Mo", "Mo", "Mo", "Mo", "Mo", "Mo", "Mo", "P", "P", "P", "P", "P", "P", "P", "P", "Mo", "Mo", "Mo", "Mo", "Mo", "Mo", "Mo", "Mo", "P", "P", "P", "P", "Mo", "Mo", "Mo", "Mo"], "cartesian_positions_angstrom": [[-4.353, 6.123, -15.767], [1.592, 8.03, -15.706], [-7.473, 5.014, -15.749], [-1.404, 7.064, -15.71], [-3.167, 2.458, -14.601], [-2.201, 9.497, -14.513], [-0.141, 3.469, -14.498], [-5.344, 8.268, -14.449], [-2.306, 4.678, -14.119], [-5.271, 3.617, -14.1], [0.657, 5.733, -14.075], [-4.28, 10.7, -14.036], [-0.166, 8.617, -13.575], [-1.159, 1.594, -13.565], [-3.307, 7.711, -13.478], [-7.099, 4.67, -13.298], [-1.326, 6.535, -13.03], [1.823, 7.464, -12.937], [-3.826, 4.294, -12.276], [-3.914, 9.61, -11.591], [-4.05, 2.097, -11.421], [0.126, 5.147, -11.387], [-0.136, 2.603, -11.296], [-4.031, 6.366, -11.261], [2.114, 5.9, -10.063], [-2.047, 10.054, -10.027], [-6.105, 6.128, -9.943], [-2.081, 2.052, -9.906], [-1.935, 5.986, -9.942], [2.037, 7.969, -8.644], [-6.072, 4.039, -8.601], [-1.921, 8.053, -8.58], [-5.997, 8.058, -8.453], [-2.05, 4.029, -8.449], [3.997, 8.022, -7.14], [0.059, 8.026, -7.141], [-3.943, 8.017, -7.115], [-4.084, 4.031, -7.103], [-0.007, 4.031, -7.068], [0.001, 10.033, -5.696], [-4.016, 6.026, -5.674], [-4.003, 10.032, -5.694], [-0.004, 1.999, -5.687], [0.001, 6.042, -5.674], [2.007, 6.02, -4.257], [-2.007, 2.007, -4.257], [-2.007, 6.02, -4.257], [-2.007, 10.033, -4.257], [-6.02, 6.02, -4.257], [2.007, 8.027, -2.838], [-2.007, 4.013, -2.838], [-2.007, 8.027, -2.838], [-6.02, 4.013, -2.838], [-6.02, 8.027, -2.838], [-4.013, 8.027, -1.419], [0.0, 0.0, -1.419], [0.0, 4.013, -1.419], [0.0, 8.027, -1.419], [-4.013, 4.013, -1.419], [-4.013, 10.033, 0.0], [0.0, 2.007, 0.0], [0.0, 6.02, 0.0], [0.0, 10.033, 0.0], [-4.013, 6.02, 0.0], [-2.007, 6.02, 1.419], [-2.007, 10.033, 1.419], [-6.02, 6.02, 1.419], [2.007, 6.02, 1.419], [-2.007, 2.007, 1.419], [-2.007, 8.027, 2.838], [-6.02, 4.013, 2.838], [-6.02, 8.027, 2.838], [2.007, 8.027, 2.838], [-2.007, 4.013, 2.838], [0.0, 4.013, 4.257], [0.0, 8.027, 4.257], [-4.013, 4.013, 4.257], [-4.013, 8.027, 4.257], [0.0, 0.0, 4.257], [0.108, 6.017, 5.689], [-0.128, 10.029, 5.65], [-3.97, 6.025, 5.664], [-4.028, 10.037, 5.76], [-0.015, 2.004, 5.669], [-2.126, 1.925, 6.961], [-1.909, 6.079, 7.034], [-5.99, 6.055, 7.065], [-2.04, 10.05, 7.246], [2.03, 6.004, 7.292], [-1.996, 3.967, 8.249], [-6.114, 4.138, 8.612], [-1.958, 7.979, 8.625], [1.868, 8.123, 8.608], [-5.902, 7.918, 8.711], [-0.081, 3.172, 9.608], [-3.893, 4.618, 9.69], [-0.162, 0.645, 9.972], [-3.794, 7.4, 10.176], [-0.083, 7.916, 10.19], [-2.706, 10.164, 11.364], [2.234, 5.328, 11.6], [-3.699, 3.142, 11.464], [-0.757, 4.33, 11.49], [-2.861, 5.376, 12.237], [3.38, 7.37, 12.254], [0.216, 6.428, 12.259], [-5.775, 4.234, 12.365], [-0.804, 9.472, 12.702], [-3.852, 8.486, 12.702], [-1.82, 2.581, 12.809], [1.141, 3.597, 12.834], [-4.852, 6.282, 13.19], [1.34, 8.328, 13.186], [0.274, 1.336, 13.193], [-1.779, 7.268, 13.215], [-2.918, 10.852, 14.418], [-3.977, 3.828, 14.42], [2.089, 5.86, 14.396], [-0.976, 4.876, 14.475], [2.886, 8.535, 14.993], [-0.131, 7.523, 14.972], [-6.196, 5.525, 15.028], [-3.209, 6.51, 14.978], [-3.92, 8.771, 15.112], [1.088, 3.776, 15.162], [-0.899, 9.75, 15.1], [-1.919, 2.754, 15.147], [-7.521, 4.522, 16.932], [1.515, 7.542, 16.899], [-4.512, 5.53, 16.919], [-1.499, 6.536, 16.882], [-4.48, 10.438, 16.966], [0.546, 5.434, 16.97], [-5.478, 3.414, 16.967], [-2.474, 4.426, 16.977], [-2.239, 8.757, 16.943], [-5.249, 7.758, 16.968], [-3.246, 1.735, 16.956], [-0.238, 2.739, 16.978], [-3.899, 8.738, 18.798], [1.113, 3.72, 18.804], [-0.901, 9.737, 18.796], [-1.906, 2.714, 18.804], [2.867, 8.482, 18.893], [-0.141, 7.478, 18.884], [-6.162, 5.472, 18.894], [-3.151, 6.476, 18.886], [-2.925, 10.817, 19.478], [2.097, 5.8, 19.474], [-3.933, 3.79, 19.479], [-0.918, 4.794, 19.468], [0.276, 1.206, 20.649], [1.278, 8.227, 20.644], [-4.736, 6.223, 20.645], [-1.726, 7.225, 20.639], [-1.789, 2.387, 21.207], [-0.787, 9.411, 21.205], [1.223, 3.392, 21.207], [-3.794, 8.407, 21.207], [3.224, 7.409, 21.742], [0.219, 6.404, 21.739], [-5.804, 4.398, 21.734], [-2.789, 5.402, 21.733], [-2.736, 10.239, 22.292], [2.285, 5.221, 22.296], [-3.737, 3.217, 22.286], [-0.724, 4.219, 22.29], [0.082, 1.79, 23.486], [1.083, 8.815, 23.485], [-4.927, 6.812, 23.474], [-1.921, 7.813, 23.48], [-2.148, 3.471, 24.042], [-1.145, 10.496, 24.044], [0.859, 4.474, 24.054], [-4.155, 9.49, 24.053], [3.111, 7.732, 24.152], [0.11, 6.731, 24.145], [-5.913, 4.73, 24.138], [-2.9, 5.732, 24.135], [-0.495, 3.538, 26.027], [-3.503, 2.519, 25.995], [-5.529, 8.547, 26.05], [-2.501, 9.551, 26.027], [-1.459, 1.42, 25.98], [-0.469, 8.434, 25.982], [-6.494, 6.437, 25.993], [-3.476, 7.438, 25.974], [-3.237, 11.777, 25.971], [1.76, 6.758, 25.992], [-4.248, 4.752, 25.954], [-1.236, 5.759, 25.977], [3.124, 7.812, 27.819], [0.073, 6.751, 27.837], [-5.91, 4.774, 27.79], [-2.927, 5.771, 27.8], [-2.184, 3.535, 27.902], [-1.11, 10.55, 27.924], [0.811, 4.51, 27.982], [-4.168, 9.534, 27.92]]}, "structure_relaxed_in_r2scan": {"lattice_angstrom": [[4.013, 8.027, 0.0], [-8.027, 4.013, 0.0], [-3.539, -0.182, 44.237]], "species": ["Mo", "Mo", "Mo", "Mo", "P", "P", "P", "P", "Mo", "Mo", "Mo", "Mo", "Mo", "Mo", "Mo", "P", "P", "P", "P", "Ge", "Ge", "Ge", "Ge", "Ge", "Ge", "Ge", "Ge", "Ge", "Ge", "Ge", "Ge", "Ge", "Ge", "Ge", "Ge", "Ge", "Ge", "Ge", "Ge", "Ge", "Ge", "Ge", "Ge", "Ge", "Ge", "Ge", "Ge", "Ge", "Ge", "Ge", "Ge", "Ge", "Ge", "Ge", "Ge", "Ge", "Ge", "Ge", "Ge", "Ge", "Ge", "Ge", "Ge", "Ge", "Ge", "Ge", "Ge", "Ge", "Ge", "Ge", "Ge", "Ge", "Ge", "Ge", "Ge", "Ge", "Ge", "Ge", "Ge", "Ge", "Ge", "Ge", "Ge", "Ge", "Ge", "Ge", "Ge", "Ge", "Ge", "Ge", "Ge", "Ge", "Ge", "Ge", "Ge", "Ge", "Ge", "Ge", "Ge", "P", "P", "P", "P", "Mo", "Mo", "Mo", "Mo", "Mo", "Mo", "Mo", "Mo", "P", "P", "P", "P", "Mo", "Mo", "Mo", "Mo", "Mo", "Mo", "Mo", "Mo", "P", "P", "P", "P", "P", "P", "P", "P", "Mo", "Mo", "Mo", "Mo", "Mo", "Mo", "Mo", "Mo", "P", "P", "P", "P", "Mo", "Mo", "Mo", "Mo", "Mo", "Mo", "Mo", "Mo", "P", "P", "P", "P", "Mo", "Mo", "Mo", "Mo", "Mo", "Mo", "Mo", "Mo", "P", "P", "P", "P", "Mo", "Mo", "Mo", "Mo", "Mo", "Mo", "Mo", "Mo", "P", "P", "P", "P", "P", "P", "P", "P", "Mo", "Mo", "Mo", "Mo", "Mo", "Mo", "Mo", "Mo", "P", "P", "P", "P", "Mo", "Mo", "Mo", "Mo"], "cartesian_positions_angstrom": [[-4.362, 6.097, -15.751], [1.616, 7.985, -15.682], [-7.455, 4.991, -15.743], [-1.387, 7.032, -15.707], [-3.169, 2.476, -14.576], [-2.204, 9.517, -14.471], [-0.192, 3.51, -14.463], [-5.352, 8.239, -14.374], [-2.336, 4.704, -14.089], [-5.266, 3.62, -14.073], [0.644, 5.745, -14.029], [-4.29, 10.698, -13.981], [-0.164, 8.64, -13.546], [-1.166, 1.617, -13.524], [-3.301, 7.719, -13.419], [-7.097, 4.688, -13.278], [-1.313, 6.538, -12.985], [1.82, 7.492, -12.943], [-3.811, 4.273, -12.223], [-3.927, 9.584, -11.547], [-4.075, 2.056, -11.375], [0.125, 5.184, -11.308], [-0.149, 2.653, -11.305], [-4.045, 6.374, -11.253], [2.126, 5.875, -9.999], [-2.071, 10.058, -9.988], [-6.132, 6.122, -9.948], [-2.077, 2.034, -9.89], [-1.958, 5.995, -9.924], [2.045, 7.962, -8.61], [-6.074, 4.05, -8.579], [-1.929, 8.049, -8.549], [-6.004, 8.022, -8.42], [-2.051, 4.025, -8.448], [4.005, 8.025, -7.117], [0.055, 8.024, -7.124], [-3.949, 8.005, -7.097], [-4.081, 4.03, -7.097], [-0.015, 4.021, -7.059], [0.004, 10.033, -5.692], [-4.014, 6.021, -5.664], [-4.004, 10.028, -5.69], [-0.007, 1.997, -5.675], [-0.002, 6.036, -5.67], [2.007, 6.02, -4.257], [-2.007, 2.007, -4.257], [-2.007, 6.02, -4.257], [-2.007, 10.033, -4.257], [-6.02, 6.02, -4.257], [2.007, 8.027, -2.838], [-2.007, 4.013, -2.838], [-2.007, 8.027, -2.838], [-6.02, 4.013, -2.838], [-6.02, 8.027, -2.838], [-4.013, 8.027, -1.419], [0.0, 0.0, -1.419], [0.0, 4.013, -1.419], [0.0, 8.027, -1.419], [-4.013, 4.013, -1.419], [-4.013, 10.033, 0.0], [0.0, 2.007, 0.0], [0.0, 6.02, 0.0], [0.0, 10.033, 0.0], [-4.013, 6.02, 0.0], [-2.007, 6.02, 1.419], [-2.007, 10.033, 1.419], [-6.02, 6.02, 1.419], [2.007, 6.02, 1.419], [-2.007, 2.007, 1.419], [-2.007, 8.027, 2.838], [-6.02, 4.013, 2.838], [-6.02, 8.027, 2.838], [2.007, 8.027, 2.838], [-2.007, 4.013, 2.838], [0.0, 4.013, 4.257], [0.0, 8.027, 4.257], [-4.013, 4.013, 4.257], [-4.013, 8.027, 4.257], [0.0, 0.0, 4.257], [0.102, 6.023, 5.68], [-0.143, 10.023, 5.647], [-3.991, 6.022, 5.654], [-4.03, 10.04, 5.748], [-0.03, 2.001, 5.664], [-2.145, 1.918, 6.955], [-1.922, 6.091, 6.998], [-6.01, 6.017, 7.041], [-2.054, 10.036, 7.24], [2.028, 6.008, 7.278], [-1.979, 3.982, 8.195], [-6.157, 4.121, 8.606], [-1.998, 7.957, 8.616], [1.87, 8.125, 8.616], [-5.913, 7.885, 8.659], [-0.095, 3.206, 9.554], [-3.902, 4.598, 9.617], [-0.165, 0.698, 9.985], [-3.845, 7.349, 10.15], [-0.103, 7.871, 10.161], [-2.68, 10.19, 11.27], [2.261, 5.38, 11.713], [-3.7, 3.171, 11.426], [-0.74, 4.312, 11.467], [-2.851, 5.357, 12.257], [3.416, 7.418, 12.257], [0.207, 6.434, 12.259], [-5.755, 4.234, 12.362], [-0.802, 9.482, 12.686], [-3.803, 8.497, 12.675], [-1.822, 2.612, 12.82], [1.116, 3.627, 12.85], [-4.864, 6.306, 13.154], [1.35, 8.364, 13.161], [0.282, 1.37, 13.178], [-1.763, 7.279, 13.22], [-2.89, 10.797, 14.412], [-3.966, 3.786, 14.442], [2.142, 5.827, 14.381], [-0.957, 4.843, 14.48], [2.898, 8.532, 14.976], [-0.105, 7.521, 14.96], [-6.175, 5.522, 15.002], [-3.201, 6.502, 14.963], [-3.902, 8.741, 15.104], [1.11, 3.765, 15.159], [-0.876, 9.72, 15.093], [-1.891, 2.736, 15.152], [-7.507, 4.536, 16.908], [1.529, 7.549, 16.89], [-4.504, 5.539, 16.908], [-1.495, 6.547, 16.864], [-4.46, 10.459, 16.942], [0.546, 5.455, 16.95], [-5.473, 3.435, 16.94], [-2.466, 4.449, 16.95], [-2.226, 8.751, 16.92], [-5.229, 7.753, 16.947], [-3.232, 1.727, 16.936], [-0.222, 2.734, 16.969], [-3.891, 8.747, 18.789], [1.128, 3.723, 18.794], [-0.893, 9.744, 18.785], [-1.896, 2.72, 18.792], [2.876, 8.484, 18.876], [-0.131, 7.481, 18.872], [-6.152, 5.471, 18.88], [-3.14, 6.482, 18.879], [-2.914, 10.82, 19.437], [2.096, 5.797, 19.432], [-3.922, 3.793, 19.438], [-0.901, 4.797, 19.427], [0.281, 1.216, 20.639], [1.285, 8.24, 20.632], [-4.731, 6.234, 20.634], [-1.722, 7.238, 20.631], [-1.786, 2.406, 21.188], [-0.784, 9.433, 21.188], [1.226, 3.411, 21.19], [-3.793, 8.432, 21.191], [3.226, 7.422, 21.752], [0.221, 6.423, 21.752], [-5.8, 4.413, 21.752], [-2.789, 5.421, 21.748], [-2.729, 10.249, 22.309], [2.288, 5.228, 22.31], [-3.73, 3.227, 22.298], [-0.719, 4.229, 22.302], [0.09, 1.786, 23.522], [1.1, 8.815, 23.515], [-4.918, 6.807, 23.51], [-1.914, 7.811, 23.513], [-2.137, 3.468, 24.057], [-1.132, 10.489, 24.065], [0.868, 4.468, 24.069], [-4.144, 9.485, 24.071], [3.12, 7.731, 24.158], [0.122, 6.734, 24.152], [-5.903, 4.728, 24.15], [-2.891, 5.736, 24.143], [-0.498, 3.54, 26.053], [-3.485, 2.527, 26.02], [-5.528, 8.549, 26.073], [-2.497, 9.546, 26.051], [-1.453, 1.427, 25.988], [-0.457, 8.446, 25.998], [-6.494, 6.451, 26.022], [-3.474, 7.446, 25.993], [-3.22, 11.76, 25.99], [1.772, 6.746, 26.004], [-4.241, 4.743, 25.97], [-1.221, 5.753, 25.992], [3.14, 7.799, 27.83], [0.089, 6.734, 27.865], [-5.902, 4.76, 27.797], [-2.905, 5.756, 27.826], [-2.164, 3.521, 27.94], [-1.103, 10.537, 27.932], [0.826, 4.504, 28.006], [-4.167, 9.529, 27.93]]}}], "notes_on_the_results": {"notes": ["at hole barriers under 0.02 eV the Fermi level is inside r²SCAN's own valence band, whose holes may hold the barrier up", "the search could add or remove atoms at the chemical potentials given, as if from a reservoir, and the interface energy includes what that gained; had the two crystals been their only source, with pure elements left over, the same cells would give 1.41 J/m², or less if those elements reacted in turn"]}, "run_times": ["structure search with the learned potential PET-MAD, 3 runs (167 to 199 atoms): 694 to 1,065 s each on 16 vCPUs (AMD EPYC).", "r²SCAN relaxation in our DFT code (199 atoms): 429 s on 16 vCPUs (AMD EPYC).", "r²SCAN single point in our DFT code (199 atoms): 584 s on 60 vCPUs (AMD EPYC)."]}